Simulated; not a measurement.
{"formula": "Na2MnZr2Se6", "space_group": "C2/m", "property": "effective masses", "method": {"name": "r²SCAN+rVV10 without spin–orbit coupling or phonons, as the bare bands' conductivity masses, averaged over each edge's carriers at 300 K", "program": "The DFT code and BoltzTraP2 26.3.1", "known_error": "We have no test on magnets, whose masses depend strongly on the functional."}, "notes": ["A carrier's mass is the harmonic mean over directions.", "The distance to the next band is the least at one k-point, among the states within 0.1 eV of the edge.", "The masses are averaged over magnetic domains.", "The moments are held in their order, which a real crystal may have lost at 300 K. Another order, even of nearly the same energy, can halve or double a heavy mass.", "The remaining notes are on the crystal's structure and ground state.", "Without a U, the gap in r²SCAN+rVV10 of a compound with moments on an open d shell can be several times too narrow.", "r²SCAN+rVV10 can choose the wrong magnetic order, or give one to a crystal that really has none."], "structure": {"cell": {"a": 6.665, "b": 11.604, "c": 7.262, "beta": 107.76}, "sites": [["Na", "4g", 0, 0.1651, 0], ["Mn", "2c", 0, 0, 0.5], ["Zr", "4h", 0, 0.3331, 0.5], ["Se", "4i", 0.2636, 0, 0.2791], ["Se", "8j", 0.2424, 0.168, 0.7218]], "relaxed_in": "r²SCAN+rVV10", "starting_structure": "a calculated one from the Alexandria database"}, "values": {"electron_mass_mₑ": 0.86, "electron_masses_by_direction_mₑ": {"along b": 0.53, "at 17° from the normal to the bc plane": 0.87, "at 17° from c": 2.2}, "electron_density_of_states_mass_mₑ": 1.6, "effective_density_of_conduction_states_at_300_K_per_cm3": 4.9e+19, "distance_to_the_next_conduction_band_of_its_spin_eV": 0.08, "hole_mass_mₑ": 2.9, "hole_masses_by_direction_mₑ": {"along b": 1.5, "at 4° from a": 3.4, "at 4° from the normal to the ab plane": 15}, "hole_density_of_states_mass_mₑ": 5.0, "effective_density_of_valence_states_at_300_K_per_cm3": 2.8e+20, "distance_to_the_next_valence_band_of_its_spin_eV": 0.07}, "ground_state": {"method": "r²SCAN+rVV10", "program": "dft", "energy_above_hull_meV_per_atom": 10, "magnetic_order": "antiferromagnetic"}, "notes_on_the_results": {"notes": ["The magnetic cell is twice as large as the crystal's primitive cell. That folds the bands, so the next band can be the same one, brought from another wavevector."]}, "run_times": {"this_property": ["r²SCAN+rVV10 single point with band energies, 5 runs (22 atoms, 90 k-points, spin-polarised): from 81 s (bands at 61 k-points) to 2.9 min (bands at 320 k-points) on 16 vCPUs, summing to 11 min.", "BoltzTraP2, band interpolation and Boltzmann transport (22 atoms, 16 bands, 579 irreducible k-points): 9 s on 4 vCPUs (AMD EPYC).", "Together these used 3.0 vCPU-hours."]}}